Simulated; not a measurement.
{"formula": "Zn3SeS2", "space_group": "Cc", "property": "point defect", "of": {"defect": "S vacancy", "site": ["S", "4a", 0.3857, 0.2524, 0.6301]}, "method": {"name": "DD-RSH-CAM supercell at one k-point, with the atoms held where r²SCAN left them after a search in PBEsol, and corrected for its size", "program": "VASP 6.6.1, with our DFT code for the band gap and the permittivities, and pydefect 0.10.1 for the correction", "known_error": "Seven anion vacancies' levels were 0.2 eV from measured ones on average."}, "notes": ["The remaining notes are on the crystal's structure and ground state.", "The gap in r²SCAN is typically 20 to 30% too narrow, by our tests."], "caution": "Some of these results are doubtful; see the notes after them.", "structure": {"cell": {"a": 6.712, "b": 11.63, "c": 6.71, "beta": 109.46}, "sites": [["Zn", "4a", 0, 0.0828, 0], ["Zn", "4a", 0.0152, 0.2437, 0.5009], ["Zn", "4a", 0.0183, 0.4102, 0.0132], ["Se", "4a", 0.386, 0.0848, 0.1288], ["S", "4a", 0.3857, 0.2524, 0.6301], ["S", "4a", 0.3865, 0.417, 0.1297]], "relaxed_in": "r²SCAN", "starting_structure": "a calculated one from the Alexandria database"}, "values": {"host_band_gap_eV": 3.65, "stable_charges": [2, 0, -1, -2], "transition_levels": [{"charges": "+2/0", "above_valence_band_eV": 1.88, "below_conduction_band_eV": 1.77}, {"charges": "0/-1", "above_valence_band_eV": 3.02, "below_conduction_band_eV": 0.63}, {"charges": "-1/-2", "above_valence_band_eV": 3.23, "below_conduction_band_eV": 0.42}]}, "ground_state": {"method": "r²SCAN", "program": "our DFT code", "energy_above_hull_meV_per_atom": 6, "magnetic_order": "none"}, "notes_on_the_results": {"notes": ["Charges from +2 to −4 were calculated, in a supercell of 48 atoms whose images lie 10.3 Å apart. There, at one mean-value k-point, away from Γ, VASP relaxed 21 defect structures with PBEsol, and then, with r²SCAN, the best at each charge that the defect held. A relaxation stops, often at its first step in the second functional, once it is predicted to gain under 4 meV more in the first or 8 meV in the second, and that gain is counted. One that runs out of steps may have up to 50 meV left. The size correction (after Kumagai and Oba) uses a static permittivity of 8.9. Of two sites it is on the one that is lowest at a charge of +2, by 0.01 eV in PBEsol. Its other charges were started only there, and on another site its levels may differ.", "VASP then ran DD-RSH-CAM on five of the defect's structures and on the perfect cell, with the atoms held. Those are the states that were stable in r²SCAN or might become so, and the hybrid hasn't tested any other charge. The valence-band top is the perfect cell's highest level, moved by r²SCAN's step from its k-point to the true top, and the gap of 3.7 eV is DD-RSH-CAM's by our DFT code. DD-RSH-CAM's share of exact exchange falls from 100% at short range to 17% at long range, which is the inverse of the crystal's electronic permittivity, and is half way between at 0.4 Å.", "As the Fermi level rises through the gap, the defect's charge goes from +2 to 0, then −1, then −2. (+2/0) lies 1.88 eV above the valence-band top and 1.77 eV below the conduction-band bottom. It takes more than one electron at once (negative U), and there the charge +1 lies 0.34 eV higher. (0/−1) lies 3.02 eV above the valence-band top and 0.63 eV below the conduction-band bottom. (−1/−2) lies 3.23 eV above the valence-band top and 0.42 eV below the conduction-band bottom.", "Counting from the valence-band top, the study from r²SCAN's energies, in HSE06's gap of 3.0 eV, has (+2/0) at 1.52 eV; (0/−2) at 2.52 eV. That puts (+2/0) 1.46 eV and (0/−2) 0.47 eV below HSE06's conduction-band bottom.", "At a charge of +2, its 4 nearest Zn (at first 2.34 Å away) move about 0.6 Å outwards. At a charge of 0, its 4 nearest Zn (at first 2.34 Å away) move by up to 0.3 Å outwards and 0.6 Å inwards. At a charge of −1, with one unpaired electron and 62% of the atoms' spin on four Zn, its 4 nearest Zn (at first 2.34 Å away) move about 0.45 Å inwards. At a charge of −2, its 4 nearest Zn (at first 2.34 Å away) move about 0.45 Å inwards.", "The charge −1 is stable by only 0.10 eV, which is within this method's error, so it may not be stable at all."]}, "run_times": {"this_property": ["Our DFT code, r²SCAN DFPT permittivity and Born charges with their ground state (12 atoms, 4×4×4 k-mesh, further k-points of its own for the field's response): 42 s on 16 vCPUs (AMD EPYC).", "Our DFT code, RPA@r²SCAN dielectric matrix at one q-point with its ground state (12 atoms, 3 k-points, 1,030 empty bands, 150 eV screening cutoff): 44 s on 16 vCPUs (AMD EPYC).", "Our DFT code, DD-RSH-CAM single point (12 atoms, 36 k-points): 2.1 min on 16 vCPUs (AMD EPYC).", "Our DFT code, DD-RSH-CAM's screened stand-in single point with band energies (12 atoms, 36 k-points, bands at 1 k-point): 2.0 min on 16 vCPUs (AMD EPYC).", "Our DFT code, r²SCAN single point (12 atoms, 36 k-points): 7 s on 4 vCPUs (Intel Xeon 6975P-C).", "Our DFT code, HSE06 single point with band energies (12 atoms, 36 k-points, bands at 1 k-point): 80 s on 16 vCPUs (AMD EPYC).", "Our DFT code, r²SCAN single point with band energies (12 atoms, 100 k-points, bands at 4 k-points): 27 s on 4 vCPUs (AMD EPYC).", "Our DFT code, r²SCAN DFPT Γ-point phonons, permittivity and Born charges with their ground state (12 atoms, 4×4×4 k-mesh, further k-points of its own for the field's response): 79 s on 16 vCPUs (AMD EPYC).", "pydefect, finite-size charge corrections, 28 runs: 2 to 6 s each on 4 vCPUs, summing to 88 s.", "Its runs, timed or not, include those on the perfect crystal, and the semilocal search for the defect's structures."]}}